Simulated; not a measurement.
{"formula": "RbSb3Se5", "space_group": "Pnma", "property": "band gap", "method": {"name": "HSE06, without phonons or spin–orbit coupling, but for the values that name the coupling", "program": "dft", "known_error": "In our tests on 150 semiconductors to which it gave 1 to 4 eV, HSE06 missed the measured gap by 0.3 eV on average, and was up to about 1 eV too narrow in ionic ones."}, "notes": ["The change that spin–orbit coupling makes to the gap is from HSE06 made self-consistent with it.", "In our tests on 16 gaps under 4 eV, HSE06 with the coupling was 0.2 eV narrower than measured on average, and it can be 1 eV narrower in an ionic crystal.", "Coordinates of k are in the reciprocal axes of the conventional cell.", "The remaining notes are on the crystal's structure and ground state.", "A real form can lie above another if it is made at high pressure or temperature. DFT can also misrank two forms, as r²SCAN puts rutile above anatase, and hcp Co above bcc."], "values": {"band_gap_eV": 1.18, "gap_type": "indirect, but nearly direct", "valence_top_at": "Γ", "conduction_bottom_at": "zone-boundary point k = (0.5, 0, 0)", "least_direct_gap_eV": 1.2, "least_direct_gap_at": "zone-boundary point k = (0.5, 0, 0)", "band_gap_with_spin_orbit_eV": 1.1, "least_direct_gap_with_spin_orbit_eV": 1.12}, "structure": {"cell": {"a": 22.14, "b": 4.06, "c": 12.285}, "sites": [["Rb", "4c", 0.092, 0.25, 0.1754], ["Sb", "4c", 0.1614, 0.25, 0.8327], ["Sb", "4c", 0.1978, 0.25, 0.473], ["Sb", "4c", 0.4406, 0.25, 0.1213], ["Se", "4c", 0.0389, 0.25, 0.7841], ["Se", "4c", 0.0772, 0.25, 0.4563], ["Se", "4c", 0.2958, 0.25, 0.8216], ["Se", "4c", 0.3213, 0.25, 0.1572], ["Se", "4c", 0.3387, 0.25, 0.4855]], "relaxed_in": "r²SCAN+rVV10", "starting_structure": "a calculated one from the Materials Project"}, "ground_state": {"method": "r²SCAN+rVV10", "program": "dft", "energy_above_hull_meV_per_atom": 22, "band_gap_eV": 0.91, "band_gap_with_spin_orbit_eV": 0.84, "magnetic_order": "none"}, "notes_on_the_results": {"notes": ["At their nearest, the two edges' k-points lie 0.14 Å⁻¹ apart.", "The remaining notes are on the crystal's structure and ground state.", "The crystal lies 22 meV per atom above another structure of this formula, a measured one (COD 1540959) in space group P2_1/c."]}, "run_times": {"this_property": ["HSE06 single point with band energies, 2 runs (36 atoms, 6 k-points): 49 s (bands at 1 k-point) and 63 s (bands at 7 k-points) on 32 vCPUs (Intel Xeon).", "HSE06+SOC single point with band energies (36 atoms, 6 k-points, bands at 1 k-point): 3.5 min on 32 vCPUs (AMD EPYC).", "Together these used 2.9 vCPU-hours."]}}